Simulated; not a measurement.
{"formula": "Ba2Zn2Ga2Cr7Sn2O22", "space_group": "P-3m1", "property": "magnetic ground state among collinear orders", "method": {"name": "r²SCAN+U (U = 1 eV on Cr)", "program": "dft", "known_error": "On oxides and halides with a U in our tests, it told rightly whether a magnet has a net moment or is an antiferromagnet in 158 of 184, missed measured ordered moments by 0.3 μB on average, and gave an order to 10 of 11 that really have none."}, "notes": ["The moments are spins alone, and a site's is that within a sphere whose radius is about 0.4 of its atom's shortest bond.", "A label such as Cr1 counts that element's sites, in the structure's order.", "The values with spin–orbit coupling rest on a further run, with no atom moved and the spins started along c. All the others leave it out.", "The polarisation is averaged over about 0.1 eV."], "caution": "Some of these results are doubtful; see the notes after them.", "values": {"magnetic_order": "ferrimagnetic", "kind_of_order_is_decided_in_this_method": false, "net_moment_μB_per_formula_unit": 14.0, "magnetisation_T": 0.38, "site_moments_μB": {"Cr1": -2.41, "Cr2": 2.33}, "spin_polarisation_at_fermi_level_percent": 100, "whole_band_gap_of_the_insulating_spin_eV": 2.88, "with_spin_orbit": {"sizes_of_spin_moments_μB": {"Cr": 2.34}, "net_spin_moment_μB_per_formula_unit": 14.0}, "without_it_on_the_same_k_points": {"sizes_of_spin_moments_μB": {"Cr": 2.34}, "net_spin_moment_μB_per_formula_unit": 14.0}, "list_of_orders": [{"order": "the ground state's order (spins opposed in all of the Cr1–Cr2 pairs at 2.97 Å and none of the Cr2–Cr2 pairs at 9.58 Å)", "energy_meV_per_magnetic_atom": -2.3}, {"order": "spins opposed in all of the Cr1–Cr2 pairs at 2.97 Å and all of the Cr2–Cr2 pairs at 9.58 Å", "energy_meV_per_magnetic_atom": -2.2}, {"order": "spins opposed in half of the Cr1–Cr2 pairs at 2.97 Å and all of the Cr2–Cr2 pairs at 9.58 Å", "energy_meV_per_magnetic_atom": -0.6}, {"order": "parallel spins", "energy_meV_per_magnetic_atom": 0}]}, "structure": {"cell": {"a": 5.881, "c": 14.23}, "sites": [["Ba", "2d", "1/3", "2/3", 0.4246], ["Zn", "2d", "1/3", "2/3", 0.9552], ["Ga", "2c", 0, 0, 0.3728], ["Cr", "1a", 0, 0, 0], ["Cr", "6i", 0.1685, 0.8315, 0.1688], ["Sn", "2d", "1/3", "2/3", 0.6825], ["O", "2c", 0, 0, 0.2396], ["O", "2d", "1/3", "2/3", 0.0952], ["O", "6i", 0.1509, 0.8491, 0.9121], ["O", "6i", 0.1733, 0.8267, 0.5931], ["O", "6i", 0.493, 0.507, 0.2409]], "relaxed_in": "r²SCAN+U (U = 1 eV on Cr)", "starting_structure": "a calculated one from the Materials Project"}, "ground_state": {"method": "r²SCAN+U", "program": "dft", "energy_above_hull_meV_per_atom": 0}, "notes_on_the_results": {"notes": ["By their coarse meshes of k-points, the list's energies can be several meV off.", "The magnetic order is undecided, since the lowest states are too close to rank with confidence. One of them has a net moment of 8.0 μB per formula unit, and the values are for another. Spins are parallel out to 2.91 Å, and opposed in all of the Cr1–Cr2 pairs at 2.95 Å and in none of the Cr2–Cr2 pairs at 2.97 Å.", "This is the lowest state found from 20 collinear starts. The list's distances and energies, per Cr, are from rougher runs with fewer k-points, on the structure relaxed from parallel spins. With the two compared states relaxed and with the full k-points, this state lies 3.5 meV per Cr below parallel spins. The list leaves out further states, from −0.1 up.", "The electrons with a U may settle in several states, and this is the lowest that a search found in this cell.", "The ground state's Fermi level lies less than 0.1 eV below a gap of about 2.3 eV, with 1 hole between them for every 37 atoms. A functional without exact exchange, or a high symmetry, can spread out a carrier that the real crystal traps. It is a half-metal, with its gap in the minority spin.", "The crystal comes out as a metal with its U, which suits insulators: a U favours moments, and an order of charges or orbitals that would open a gap can be missed."]}}